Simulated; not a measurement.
{"formula": "La2NSeF", "space_group": "C2/m", "property": "Seebeck coefficient against doping and temperature", "of": {"carriers": "holes"}, "method": {"name": "Boltzmann equation at a constant relaxation time, on r²SCAN's bands with spin–orbit coupling", "program": "The DFT code and BoltzTraP2 26.3.1", "known_error": "In our only tests with gaps over 1 eV in r²SCAN, on three oxides and TiCoSb, whose gaps reach 2.2 eV, it fell short of all 14 measured coefficients, typically by a third. Our checks add no k-points between the lines that a note describes, so a value can occasionally be off by several times what they show, above all where many bands cross near an edge, as in a supercell."}, "notes": ["Each mass is that of one parabolic band with as many holes and the same conductivity or Seebeck coefficient.", "While one sign of carrier conducts, the coefficient depends on how the relaxation time changes with energy, and not on its length. The second set of values has scattering in proportion to the density of states, which in doped crystals missed measurements by more, nearly always falling short, and sometimes had the wrong sign.", "Doping only moves the Fermi level in the static crystal's bands, which is crude at 10²¹ per cm³. Phonon drag and polarons are left out, and whether the crystal can be so doped or so heated isn't calculated.", "The remaining notes are on the crystal's structure and ground state.", "The gap in r²SCAN is typically 20 to 30% too narrow, by our tests."], "caution": "Some of these results are doubtful; see the notes after them.", "structure": {"cell": {"a": 13.559, "b": 4.073, "c": 9.865, "beta": 125.72}, "sites": [["La", "4i", 0.0628, 0, 0.3286], ["La", "4i", 0.3414, 0, 0.9184], ["N", "4i", 0.4609, 0, 0.8178], ["Se", "4i", 0.3163, 0, 0.3645], ["F", "4i", 0.1541, 0, 0.9294]], "relaxed_in": "r²SCAN", "starting_structure": "a calculated one from the Alexandria database"}, "values": {"net_doping_per_cm3": [1e+18, 1e+19, 1e+20, 1e+21], "seebeck_coefficient_microvolt_per_K": {"300 K": [687, 489, 290, 92], "600 K": [741, 543, 344, 147], "900 K": [776, 578, 380, 183]}, "seebeck_coefficient_with_scattering_by_density_of_states_microvolt_per_K": {"300 K": [688, 490, 296, 98], "600 K": [729, 530, 331, 121], "900 K": [749, 550, 351, 146]}, "seebeck_coefficient_by_axis_microvolt_per_K": {"best conducting": {"300 K": [695, 496, 297, 91], "600 K": [736, 538, 339, 136], "900 K": [764, 566, 367, 167]}, "second": {"300 K": [631, 433, 235, 96], "600 K": [774, 576, 382, 223], "900 K": [840, 642, 445, 254]}, "third": {"300 K": [637, 440, 246, 150], "600 K": [830, 632, 438, 267], "900 K": [887, 688, 490, 291]}}, "conductivity_over_relaxation_time_1e18_per_ohm_m_s": {"300 K": [0.012, 0.12, 1.2, 11], "600 K": [0.01, 0.1, 1.0, 9.5], "900 K": [0.0089, 0.089, 0.88, 8.2]}, "conductivity_over_relaxation_time_by_axis_1e18_per_ohm_m_s": {"best conducting": {"300 K": [0.031, 0.31, 3.1, 30], "600 K": [0.028, 0.28, 2.7, 25], "900 K": [0.023, 0.23, 2.3, 20]}, "second": {"300 K": [0.0038, 0.037, 0.34, 1.8], "600 K": [0.0029, 0.029, 0.28, 2.8], "900 K": [0.0032, 0.032, 0.32, 3.3]}, "third": {"300 K": [0.00052, 0.0051, 0.047, 0.28], "600 K": [0.00053, 0.0053, 0.053, 0.63], "900 K": [0.00074, 0.0074, 0.075, 0.86]}}, "fermi_level_below_the_valence_band_top_eV": {"300 K": [-0.15, -0.09, -0.03, 0.06], "600 K": [-0.34, -0.22, -0.1, 0.05], "900 K": [-0.55, -0.38, -0.2, 0.01]}, "conductivity_mass_in_electron_masses": {"300 K": [2.4, 2.4, 2.4, 2.7], "600 K": [2.7, 2.7, 2.8, 3.0], "900 K": [3.2, 3.2, 3.2, 3.4]}, "seebeck_mass_in_electron_masses": {"300 K": [4.5, 4.5, 4.4, 3.2], "600 K": [3.4, 3.4, 3.4, 3.0], "900 K": [3.0, 3.0, 3.0, 2.8]}, "highest_power_factor_over_relaxation_time_1e10_W_per_m_K2_s": {"300 K": 13, "600 K": 21, "900 K": 27}, "doping_at_that_power_factor_per_cm3": {"300 K": 4e+20, "600 K": 7e+20, "900 K": 1e+21}, "seebeck_coefficient_at_that_power_factor_microvolt_per_K": {"300 K": 181, "600 K": 179, "900 K": 183}, "gap_of_these_bands_eV": 2.37}, "ground_state": {"method": "r²SCAN", "program": "dft", "energy_above_hull_meV_per_atom": 16, "magnetic_order": "none"}, "notes_on_the_results": {"notes": ["The bands have a gap of 2.37 eV, against a gap of 2.38 eV without spin–orbit coupling. r²SCAN puts empty f bands too low and filled ones too high, so these results would be unreliable if the narrow f bands of La lay near a band edge, which this calculation doesn't tell.", "Within 0.3 eV of their top, the valence bands have maxima at a point near k = (0, 0.5, 0) (2 valleys), at the zone-boundary point k = (0, 0, 0.5) (one valley, 0.13 eV lower) and at a point near k = (0, 0.19, 0) (2 valleys, 0.13 eV lower). Here k is in the reciprocal axes of the conventional cell. Valleys with a barrier of under 15 meV between them count as one. Where two bands cross, the interpolation can make the crossing look like a valley.", "The sums count the calculated bands' states within 1.2 eV of the band edges, with BoltzTraP2's limit on the Fermi function's argument (fd._FD_XMAX) set to 60. For the second set, our script finds the mean squared velocity at each energy in bins of 0.005 meV, on up to eight randomly shifted k-meshes.", "BoltzTraP2 interpolated the bands from 2,481 k-points that symmetry leaves distinct, and misses further points near the edges by about 1 meV. The crystal's lattice planes lie up to 8.0 Å apart, so each k-point near a band edge was put on a line of 16 across the zone, at right angles to those planes. As a check, the sums were repeated with lines of half as many, and with a Fourier series that is smoother from one line to the next, each time with other random shifts. That changes the given tables of Seebeck coefficients and conductivities by 1% or less, with a coefficient's size taken as at least 86 μV/K and at most 500.", "The values without an axis are for grains of all orientations side by side. In so low a symmetry the axes are the conductivity's principal ones, which are found anew at each doping and temperature. It can conduct under 5% as well along the third as it does at best, so the coefficient there is of little use.", "The highest power factor is sought among the dopings of 10¹⁷ to 10²¹ per cm³ that give the coefficient the carriers' own sign, and leave the Fermi level within 0.5 eV of the gap. At 900 K it is still rising at one of those limits."]}, "run_times": {"this_property": ["r²SCAN+SOC single point with band energies, 2 runs (10 atoms, 48 k-points): 18 s (bands at 58 k-points) and 34 s (bands at 206 k-points) on 16 vCPUs (AMD EPYC).", "r²SCAN+SOC single point with band energies, 10 runs (10 atoms, 48 k-points): from 56 s to 3.0 min (both of those: bands at 226 k-points) on 16 vCPUs (Intel Xeon), summing to 14 min.", "BoltzTraP2, band interpolation and Boltzmann transport, 3 runs (10 atoms, 11 bands): from 32 s (1,245 irreducible k-points) to 62 s (2,481 irreducible k-points) on 4 vCPUs (AMD EPYC), summing to 2.5 min.", "BoltzTraP2, band interpolation and search for valleys (10 atoms, 11 bands, 224 irreducible k-points): 5 s on 4 vCPUs (AMD EPYC).", "Together these used 4.2 vCPU-hours."]}}